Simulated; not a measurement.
{"formula": "SnF4", "space_group": "I4/mmm", "property": "relaxed structure and ground state", "method": {"name": "r²SCAN", "program": "dft", "spin_orbit_shift_from": {"band gap": "r²SCAN+SOC", "formation energy": "r²SCAN+SOC"}, "in_general": "The crystal is relaxed with density functional theory in a plane-wave PAW code, using r²SCAN, a meta-GGA functional, with spin. DFT starts from a learned potential's guess (PET-MAD or PET-OMat) where that lies near the starting structure, and from the starting structure too where the guess goes far. A few collinear magnetic orders are tried wherever a moment survives, and the relaxation keeps the starting symmetry unless such an order lowers it. All this is at 0 K, for perfectly ordered crystals, without zero-point energy, spin–orbit coupling, a Hubbard U or long-range dispersion forces."}, "structure": {"cell": {"a": 4.077, "c": 7.867}, "sites": [["Sn", "2a", 0, 0, 0], ["F", "4c", 0, 0.5, 0], ["F", "4e", 0, 0, 0.2399]], "relaxed_in": "r²SCAN", "starting_structure": "a measured one from the Crystallography Open Database", "before_relaxation": {"space_group": "I4/mmm", "cell": {"a": 4.05, "c": 7.93}, "sites": [["Sn", "2a", 0, 0, 0], ["F", "4c", 0, 0.5, 0], ["F", "4e", 0, 0, 0.237]]}}, "values": {"volume_Å3_per_atom": 13.08, "density_g_per_cm3": 4.94, "formation_energy_eV_per_atom": -2.622, "cohesive_energy_eV_per_atom": 3.98, "band_gap_eV": 4.2, "least_direct_gap_eV": 4.42, "formation_energy_with_spin_orbit_eV_per_atom": -2.617, "band_gap_with_spin_orbit_eV": 4.2, "magnetic_order": "none"}, "measured": ["Measured at an unlisted temperature: a = 4.050 Å and c = 7.930 Å (Naturwissenschaften 49, 254, 1962; COD 1528582). The relaxed volume is 0.5% larger. In the measured cell, the relaxed fractional coordinates put every atom within 0.03 Å of its measured place."], "notes_on_the_results": {"notes": ["Relaxed SnF₄: space group I4/mmm, 5 atoms in the primitive cell, 13.08 Å³ per atom, 4.94 g/cm³", "Neighbours: Sn has 6 F (2 at 1.89 and 4 at 2.04 Å) [SnF₆ octahedron]. F1 has 2 Sn at 2.04 Å (180° apart). F2 has 1 Sn at 1.89 Å.", "The strongest bonds, judged by their lengths, form layers, and the shortest contact between those is F–F at 2.89 Å.", "Formation energy: −2.622 eV per atom, from grey Sn (space group Fd-3m) and F₂ molecules.", "Magnetism: no moments survive from a start with parallel spins.", "Band gap (r²SCAN): 4.20 eV, indirect, from the zone-boundary point k = (0.5, 0.5, 0) to Γ. The least direct gap is 4.42 eV, at Γ. Here k is in the reciprocal axes of the conventional cell.", "Band gap in r²SCAN, with spin–orbit coupling: 4.20 eV, against 4.20 eV without it. With it the least direct gap is 4.40 eV.", "In r²SCAN the coupling raises the formation energy by 0.005 eV per atom, to −2.617."]}, "run_times": {"this_calculation": ["r²SCAN single point, 2 runs (5 atoms): 3 s (5×5×5 k-mesh) and 5 s (128 k-points, spin-polarised) on 4 vCPUs.", "r²SCAN relaxation, 2 runs (5 atoms): 5 s (600 k-points, 2 steps) and 14 s (128 k-points, 7 steps) on 4 vCPUs.", "r²SCAN single point with band energies, 2 runs (5 atoms, 128 k-points): 5 s (bands at 7 k-points) and 6 s (bands at 90 k-points) on 4 vCPUs (Intel Xeon).", "r²SCAN+SOC single point with band energies (5 atoms, 5×5×5 k-mesh, bands at 10 k-points): 5 s on 4 vCPUs (AMD EPYC).", "Together these used 2.9 vCPU-minutes."]}}